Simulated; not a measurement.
{"formula": "Ge2AsTe6", "space_group": "C2/c", "property": "orbital make-up of the electronic states", "method": {"name": "r²SCAN+rVV10, with Löwdin's projections of the states", "program": "our DFT code", "known_error": "In our tests on 61 crystals, our DFT code and VASP agreed within 0.05 eV on a centre and 1 point on a share nine times in ten, but another choice of orbitals often changes a share by 10 to 60% of itself, and typically moves a centre by 0.1 eV, or by 0.3 for an early metal's d and 0.7 for a metal's p."}, "notes": ["Our DFT code projects the states on free atoms' orbitals, made orthogonal by Löwdin's method, and our own script averages over energy, so counts and shares are approximate.", "A shell's centre is the mean energy of the middle 80% of its filled states, over all its element's atoms, and its marks are the means around their 10% and 90% points. Its count includes its share of the bonds, so a formally empty shell has one too.", "Energies are from the Fermi level, and states are counted down to −17 eV. A shell may have gaps between its marks, so its centre is a mean and needn't be a level. Weight in a distant band can pull a mark far out, and the centre too.", "Densities of states are of both spins, and are converged to about 5%, except beside narrow peaks and in dips. Those at the Fermi level are averaged over about 0.1 eV, so beside a steep edge they take in its tail.", "The rest of the states lies in shells that aren't named, such as most elements' outer s, or in no orbital, as between the atoms.", "These states are calculated without spin–orbit coupling, which would split Te 5p."], "structure": {"cell": {"a": 13.965, "b": 11.479, "c": 7.166, "beta": 117.08}, "sites": [["Ge", "8f", 0.2152, 0.0804, 0.4698], ["As", "4e", 0, 0.4194, 0.25], ["Te", "8f", 0.0732, 0.089, 0.0262], ["Te", "8f", 0.1303, 0.2791, 0.5737], ["Te", "8f", 0.1516, 0.3964, 0.081]], "relaxed_in": "r²SCAN+rVV10", "starting_structure": "a calculated one from the Alexandria database"}, "values": {"filled_shells": {"Ge 4s": {"electrons_per_atom": 1.7, "centre_eV": -8.0, "lower_mark_eV": -12.2, "upper_mark_eV": -2.1}, "Ge 4p": {"electrons_per_atom": 2.4, "centre_eV": -4.3, "lower_mark_eV": null, "upper_mark_eV": -1.4}, "As 4s": {"electrons_per_atom": 1.9, "centre_eV": -10.82, "lower_mark_eV": -13.7, "upper_mark_eV": -3.9}, "As 4p": {"electrons_per_atom": 3.1, "centre_eV": -4.02, "lower_mark_eV": -9.5, "upper_mark_eV": -1.4}, "Te 5s": {"electrons_per_atom": 1.9, "centre_eV": -11.19, "lower_mark_eV": -13.3, "upper_mark_eV": -6.3}, "Te 5p": {"electrons_per_atom": 4.0, "centre_eV": -2.86, "lower_mark_eV": -6.6, "upper_mark_eV": -0.7}}, "states_at_the_fermi_level_per_eV_per_atom": 0.42, "mean_states_per_eV_per_atom_in_ranges_from_the_fermi_level": {"−1.5 to 0 eV": 0.6, "−0.3 to 0 eV": 0.4, "0 to 0.3 eV": 0.39, "0 to 1.5 eV": 0.37}, "shares_at_the_fermi_level_percent": {"Te 5p": 76, "Ge 4s": 10, "Ge 4p": 5, "As 4p": 3, "As 4s": 2, "Te 5s": 2, "the rest": 3}, "states_at_the_fermi_level_per_eV_per_atom_of_its_element": {"Ge 4s": 0.18, "Ge 4p": 0.098, "As 4s": 0.084, "As 4p": 0.11, "Te 5s": 0.011, "Te 5p": 0.48}}, "ground_state": {"method": "r²SCAN+rVV10", "program": "our DFT code", "energy_above_hull_meV_per_atom": 96, "magnetic_order": "none"}, "notes_on_the_results": {"notes": ["Part of Ge 4p lies far down, among the s bands, which pull its lower mark down to −11.6 eV, so that isn't given as a value.", "Within 1.5 eV of the Fermi level the density of states, per eV and atom and averaged over about 0.1 eV, is highest (0.74) at −0.75 eV. Within 1.5 eV of the Fermi level it is lowest (0.20) at +0.95 eV."]}, "run_times": {"this_property": ["Our DFT code, r²SCAN+rVV10 single point with density of states (18 atoms, 150 k-points, 704-point k-mesh for the density of states): 1.8 min on 16 vCPUs (AMD EPYC)."]}}